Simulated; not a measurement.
{"series": "ZrO2 with n Mg on cation sites and n anion vacancies, in a cell of 32 formula units, as a (001) film at +2% strain", "what_changes": "the number n", "about": "These values are gathered from the members' own records, and the series may have further members that aren't given here. A pair of members is compared in the methods that have both. The methods disagree on it if two put it in opposite orders, each by more than any stated margin, and it's otherwise too close to tell if one is within that margin. Signs are counted likewise. A percentage is null where the mean size is within the margin. Agreement between methods doesn't show that they're right.", "quantities": [{"quantity": "the monoclinic (P2₁/c) phase's energy over that of the polar phase in the film's named orientation, in meV per formula unit", "methods_and_checks": ["DFT, from structures that the learned potential PET-MAD proposed. Each semilocal functional has its own relaxations, and any other method is a single point on those of r²SCAN+rVV10. A film is a bulk cell, strained from its own composition's stress-free polar phase. This phase takes its lowest orientation on that plane in r²SCAN+rVV10, while the polar one that it's set against isn't turned. The other methods mostly keep that orientation, which needn't be their lowest. The nearest checks against measurements follow, for r²SCAN+rVV10. The tetragonal phase's energy over the monoclinic's at 0 K, against the heats of that change in hot HfO2 and ZrO2: 28% too high on 2 values (mark 30%); the change is 98% off. This missed our marks. Whether the dopants with which one lab found a high remanent polarisation (Y, La, Sr, Ba, Nd, Sm and Er) favour polar over monoclinic HfO2, at 6.25%, more than those with a low one (Al, Ga, In, Mg, Co and Ni): 42 of 42 pairs go the right way. This met our marks. The order within either group wasn't tested. Which way HfO2's phases move with more Y, Sr, Ba, Mg or Ce, against experiment: 5 of 6 go the right way. This met our marks. The wrong one is Mg's."], "members": [{"member": "n = 0 (Zr32O64)", "r²SCAN+rVV10": -64.8, "r²SCAN": -81.5, "PBEsol": -83.5, "LDA": -71.6, "HSE06": -100.4, "RPA@r²SCAN": -81.3}, {"member": "n = 1 (Zr31MgO63)", "r²SCAN+rVV10": -64.5, "r²SCAN": -79.5, "PBEsol": -81.4, "LDA": -70.2, "HSE06": -96.2}, {"member": "n = 2 (Zr30Mg2O62)", "note": "The polar phase isn't kept in LDA.", "r²SCAN": -82.6, "PBEsol": -83.5, "HSE06": -97.4}]}, {"quantity": "the tetragonal (P4₂/nmc) phase's energy over that of the polar phase in the film's named orientation, in meV per formula unit", "methods_and_checks": ["DFT, from structures that the learned potential PET-MAD proposed. Each semilocal functional has its own relaxations, and any other method is a single point on those of r²SCAN+rVV10. A film is a bulk cell, strained from its own composition's stress-free polar phase. This phase takes its lowest orientation on that plane in r²SCAN+rVV10, while the polar one that it's set against isn't turned. The other methods mostly keep that orientation, which needn't be their lowest. The nearest checks against measurements follow, for r²SCAN+rVV10. The tetragonal phase's energy over the monoclinic's at 0 K, against the heats of that change in hot HfO2 and ZrO2: 28% too high on 2 values (mark 30%); the change is 98% off. This missed our marks. Whether the dopants with which one lab found a high remanent polarisation (Y, La, Sr, Ba, Nd, Sm and Er) favour polar over monoclinic HfO2, at 6.25%, more than those with a low one (Al, Ga, In, Mg, Co and Ni): 42 of 42 pairs go the right way. This met our marks. The order within either group wasn't tested. Which way HfO2's phases move with more Y, Sr, Ba, Mg or Ce, against experiment: 5 of 6 go the right way. This met our marks. The wrong one is Mg's."], "members": [{"member": "n = 0 (Zr32O64)", "note": "Its own record lists a doubt. The cell that is listed as tetragonal is so only on average. It has distorted with the cell's own period, and only 0% of the Hf and Zr that could have eight bonds keep them. An undistorted tetragonal phase would lie higher. In PBEsol, the tetragonal phase distorted past our own limits for counting it as that phase. The single point of the tetragonal phase gave no value in RPA.", "r²SCAN+rVV10": -13.9, "r²SCAN": -30.3, "LDA": -19.2, "HSE06": -47.5}, {"member": "n = 1 (Zr31MgO63)", "note": "No value, as the tetragonal phase relaxed to a structure nearer to the monoclinic phase."}, {"member": "n = 2 (Zr30Mg2O62)", "note": "The polar phase isn't kept in LDA. Its own record lists a doubt. The cell that is listed as tetragonal is so only on average. It has distorted with the cell's own period, and only 53% of the Hf and Zr that could have eight bonds keep them. An undistorted tetragonal phase would lie higher. In r²SCAN, the tetragonal phase distorted past our own limits for counting it as that phase. In PBEsol, the tetragonal phase distorted past our own limits for counting it as that phase.", "HSE06": 6.2}]}, {"quantity": "the best-oriented polar phase's energy over that of the polar phase in the film's named orientation, in meV per formula unit", "methods_and_checks": ["DFT, from structures that the learned potential PET-MAD proposed. Each semilocal functional has its own relaxations, and any other method is a single point on those of r²SCAN+rVV10. A film is a bulk cell, strained from its own composition's stress-free polar phase. This phase takes its lowest orientation on that plane in r²SCAN+rVV10, while the polar one that it's set against isn't turned. The other methods mostly keep that orientation, which needn't be their lowest. The nearest checks against measurements follow, for r²SCAN+rVV10. The tetragonal phase's energy over the monoclinic's at 0 K, against the heats of that change in hot HfO2 and ZrO2: 28% too high on 2 values (mark 30%); the change is 98% off. This missed our marks. Whether the dopants with which one lab found a high remanent polarisation (Y, La, Sr, Ba, Nd, Sm and Er) favour polar over monoclinic HfO2, at 6.25%, more than those with a low one (Al, Ga, In, Mg, Co and Ni): 42 of 42 pairs go the right way. This met our marks. The order within either group wasn't tested. Which way HfO2's phases move with more Y, Sr, Ba, Mg or Ce, against experiment: 5 of 6 go the right way. This met our marks. The wrong one is Mg's."], "members": [{"member": "n = 0 (Zr32O64)", "r²SCAN+rVV10": -11.3, "r²SCAN": -11.4, "PBEsol": -10.3, "LDA": -9.6, "HSE06": -12.4, "RPA@r²SCAN": -14.8}, {"member": "n = 1 (Zr31MgO63)", "r²SCAN+rVV10": -13.5, "r²SCAN": -13.3, "PBEsol": -12.6, "LDA": -12.5, "HSE06": -14.0}, {"member": "n = 2 (Zr30Mg2O62)", "note": "The polar phase isn't kept in LDA.", "r²SCAN+rVV10": -15.1, "r²SCAN": -15.3, "PBEsol": -14.5, "HSE06": -16.5}], "agreement": {"margin": 2.0, "all methods": {"on_each_member's_sign": {"agree": 3, "disagree": 0}, "on_each_pair's_order": {"agree": 1, "disagree": 0, "too_close_to_tell": 2}}, "r²SCAN against r²SCAN+rVV10": {"on_each_member's_sign": {"agree": 3, "disagree": 0}, "on_each_pair's_order": {"agree": 1, "disagree": 0, "too_close_to_tell": 2}, "mean_difference": -0.0333, "mean_absolute_difference_as_percent_of_the_mean_size": 1.3, "mean_absolute_difference_in_changes_between_members_as_percent_of_their_mean_size": 10.5}, "PBEsol against r²SCAN+rVV10": {"on_each_member's_sign": {"agree": 3, "disagree": 0}, "on_each_pair's_order": {"agree": 2, "disagree": 0, "too_close_to_tell": 1}, "mean_difference": 0.833, "mean_absolute_difference_as_percent_of_the_mean_size": 6.3, "mean_absolute_difference_in_changes_between_members_as_percent_of_their_mean_size": 10.5}, "HSE06 against r²SCAN+rVV10": {"on_each_member's_sign": {"agree": 3, "disagree": 0}, "on_each_pair's_order": {"agree": 1, "disagree": 0, "too_close_to_tell": 2}, "mean_difference": -1.0, "mean_absolute_difference_as_percent_of_the_mean_size": 7.5, "mean_absolute_difference_in_changes_between_members_as_percent_of_their_mean_size": 23.7}, "LDA against r²SCAN+rVV10": {"on_each_member's_sign": {"agree": 2, "disagree": 0}, "on_each_pair's_order": {"agree": 1, "disagree": 0}, "mean_difference": 1.35, "mean_absolute_difference_as_percent_of_the_mean_size": 10.9, "mean_absolute_difference_in_changes_between_members_as_percent_of_their_mean_size": 31.8}}}, {"quantity": "the polar phase's gap, in eV", "methods_and_checks": ["DFT, from structures that the learned potential PET-MAD proposed. Each semilocal functional has its own relaxations, and any other method is a single point on those of r²SCAN+rVV10. A film is a bulk cell, strained from its own composition's stress-free polar phase. The gap counts a defect's level. The nearest checks against measurements follow. The HSE06 gap, against a film of Hf0.5Zr0.5O2: 6% too high on 1 value (mark 10%). This met our marks."], "members": [{"member": "n = 0 (Zr32O64)", "r²SCAN+rVV10": 4.4, "r²SCAN": 4.44, "PBEsol": 3.88, "LDA": 3.87, "HSE06": 5.52, "G₀W₀@r²SCAN": 5.74}, {"member": "n = 1 (Zr31MgO63)", "r²SCAN+rVV10": 3.97, "r²SCAN": 4.06, "PBEsol": 3.58, "LDA": 3.53, "HSE06": 5.12}, {"member": "n = 2 (Zr30Mg2O62)", "note": "The polar phase isn't kept in LDA.", "r²SCAN+rVV10": 4.15, "r²SCAN": 4.24, "PBEsol": 3.7, "HSE06": 5.25}], "agreement": {"margin": 0.03, "all methods": {"on_each_member's_sign": {"agree": 3, "disagree": 0}, "on_each_pair's_order": {"agree": 3, "disagree": 0}}, "r²SCAN against r²SCAN+rVV10": {"on_each_member's_sign": {"agree": 3, "disagree": 0}, "on_each_pair's_order": {"agree": 3, "disagree": 0}, "mean_difference": 0.0733, "mean_absolute_difference_as_percent_of_the_mean_size": 1.8, "mean_absolute_difference_in_changes_between_members_as_percent_of_their_mean_size": 11.6}, "PBEsol against r²SCAN+rVV10": {"on_each_member's_sign": {"agree": 3, "disagree": 0}, "on_each_pair's_order": {"agree": 3, "disagree": 0}, "mean_difference": -0.453, "mean_absolute_difference_as_percent_of_the_mean_size": 10.9, "mean_absolute_difference_in_changes_between_members_as_percent_of_their_mean_size": 30.2}, "HSE06 against r²SCAN+rVV10": {"on_each_member's_sign": {"agree": 3, "disagree": 0}, "on_each_pair's_order": {"agree": 3, "disagree": 0}, "mean_difference": 1.12, "mean_absolute_difference_as_percent_of_the_mean_size": 26.9, "mean_absolute_difference_in_changes_between_members_as_percent_of_their_mean_size": 11.6}, "LDA against r²SCAN+rVV10": {"on_each_member's_sign": {"agree": 2, "disagree": 0}, "on_each_pair's_order": {"agree": 1, "disagree": 0}, "mean_difference": -0.485, "mean_absolute_difference_as_percent_of_the_mean_size": 11.6, "mean_absolute_difference_in_changes_between_members_as_percent_of_their_mean_size": 20.9}}}, {"quantity": "the barrier to uniform reversal by the tetragonal structure, in meV per formula unit", "methods_and_checks": ["DFT, from structures that the learned potential PET-MAD proposed. Each semilocal functional has its own relaxations, and any other method is a single point on those of r²SCAN+rVV10. A film is a bulk cell, strained from its own composition's stress-free polar phase. A barrier is its top over the starting state, so it leaves out the larger climb from any lower structure on the way. Barriers have no measured values. The nearest checks against measurements follow, for r²SCAN+rVV10. The steepest slope of a uniform reversal's energy against its polarisation, on the route where it's least, against the coercive fields along c of (111) HfO2 films with Ce, Y or Zr: 7.7 times as large on 5 values (mark 50%). This missed our marks. Films switch by nuclei and moving walls."], "members": [{"member": "n = 0 (Zr32O64)", "note": "Its own record lists a doubt. In r²SCAN the band by the tetragonal structure falls into another phase, and has its top between two forms of that, so its top (31.4 meV per formula unit) isn't counted as this route's barrier. In PBEsol the band by the tetragonal structure falls into another phase, and has its top between two forms of that, so its top (40.5 meV per formula unit) isn't counted as this route's barrier.", "r²SCAN+rVV10": 40.3, "LDA": 45.2, "HSE06": 41.1, "RPA@r²SCAN": 47.7}, {"member": "n = 1 (Zr31MgO63)", "note": "Its own record lists a doubt. In r²SCAN the band by the tetragonal structure doubles back, so its top (28.9 meV per formula unit) isn't counted as this route's barrier. In PBEsol the band by the tetragonal structure doubles back, so its top (32.6 meV per formula unit) isn't counted as this route's barrier. In r²SCAN+rVV10 and LDA the band by the tetragonal structure turns sharply at its highest image, which thus wasn't climbing when the band ended. So that barrier is only that image's height, and may be no saddle's.", "r²SCAN+rVV10": 31.0, "LDA": 33.0, "HSE06": 34.5}, {"member": "n = 2 (Zr30Mg2O62)", "note": "The polar phase isn't kept in LDA.", "r²SCAN+rVV10": 15.2, "r²SCAN": 12.8, "PBEsol": 16.1, "HSE06": 15.9}], "agreement": {"margin": 2.0, "all methods": {"on_each_member's_sign": {"agree": 3, "disagree": 0}, "on_each_pair's_order": {"agree": 3, "disagree": 0}}, "HSE06 against r²SCAN+rVV10": {"on_each_member's_sign": {"agree": 3, "disagree": 0}, "on_each_pair's_order": {"agree": 3, "disagree": 0}, "mean_difference": 1.67, "mean_absolute_difference_as_percent_of_the_mean_size": 5.8, "mean_absolute_difference_in_changes_between_members_as_percent_of_their_mean_size": 11.2}, "LDA against r²SCAN+rVV10": {"on_each_member's_sign": {"agree": 2, "disagree": 0}, "on_each_pair's_order": {"agree": 1, "disagree": 0}, "mean_difference": 3.45, "mean_absolute_difference_as_percent_of_the_mean_size": 9.7, "mean_absolute_difference_in_changes_between_members_as_percent_of_their_mean_size": 31.2}}}, {"quantity": "the barrier to uniform reversal across the cation planes, in meV per formula unit", "methods_and_checks": ["DFT, from structures that the learned potential PET-MAD proposed. Each semilocal functional has its own relaxations, and any other method is a single point on those of r²SCAN+rVV10. A film is a bulk cell, strained from its own composition's stress-free polar phase. A barrier is its top over the starting state, so it leaves out the larger climb from any lower structure on the way. Barriers have no measured values. The nearest checks against measurements follow, for r²SCAN+rVV10. The steepest slope of a uniform reversal's energy against its polarisation, on the route where it's least, against the coercive fields along c of (111) HfO2 films with Ce, Y or Zr: 7.7 times as large on 5 values (mark 50%). This missed our marks. Films switch by nuclei and moving walls."], "members": [{"member": "n = 0 (Zr32O64)", "r²SCAN+rVV10": 137.0, "r²SCAN": 157.2, "PBEsol": 140.4, "LDA": 126.2, "HSE06": 180.5, "RPA@r²SCAN": 146.0}, {"member": "n = 1 (Zr31MgO63)", "r²SCAN+rVV10": 134.4, "r²SCAN": 151.9, "PBEsol": 136.4, "LDA": 124.6, "HSE06": 172.9}, {"member": "n = 2 (Zr30Mg2O62)", "note": "The polar phase isn't kept in LDA. Its own record lists a doubt. On the route across the cation planes, in r²SCAN+rVV10, r²SCAN and PBEsol, an atom ends on another site than its own, as when it fills a vacancy. That hop is part of the route's energies and of the charge that it moves.", "r²SCAN+rVV10": 159.1, "r²SCAN": 172.0, "PBEsol": 157.4, "HSE06": 192.0}], "agreement": {"margin": 2.0, "all methods": {"on_each_member's_sign": {"agree": 3, "disagree": 0}, "on_each_pair's_order": {"agree": 2, "disagree": 0, "too_close_to_tell": 1}}, "r²SCAN against r²SCAN+rVV10": {"on_each_member's_sign": {"agree": 3, "disagree": 0}, "on_each_pair's_order": {"agree": 3, "disagree": 0}, "mean_difference": 16.9, "mean_absolute_difference_as_percent_of_the_mean_size": 11.8, "mean_absolute_difference_in_changes_between_members_as_percent_of_their_mean_size": 29.6}, "PBEsol against r²SCAN+rVV10": {"on_each_member's_sign": {"agree": 3, "disagree": 0}, "on_each_pair's_order": {"agree": 3, "disagree": 0}, "mean_difference": 1.23, "mean_absolute_difference_as_percent_of_the_mean_size": 1.6, "mean_absolute_difference_in_changes_between_members_as_percent_of_their_mean_size": 20.6}, "HSE06 against r²SCAN+rVV10": {"on_each_member's_sign": {"agree": 3, "disagree": 0}, "on_each_pair's_order": {"agree": 3, "disagree": 0}, "mean_difference": 38.3, "mean_absolute_difference_as_percent_of_the_mean_size": 26.7, "mean_absolute_difference_in_changes_between_members_as_percent_of_their_mean_size": 42.9}, "LDA against r²SCAN+rVV10": {"on_each_member's_sign": {"agree": 2, "disagree": 0}, "on_each_pair's_order": {"agree": 0, "disagree": 0, "too_close_to_tell": 1}, "mean_difference": -10.3, "mean_absolute_difference_as_percent_of_the_mean_size": 7.6, "mean_absolute_difference_in_changes_between_members_as_percent_of_their_mean_size": 38.5}}}, {"quantity": "the barrier on the lowest free path found, in meV per formula unit", "methods_and_checks": ["DFT, from structures that the learned potential PET-MAD proposed. Each semilocal functional has its own relaxations, and any other method is a single point on those of r²SCAN+rVV10. A film is a bulk cell, strained from its own composition's stress-free polar phase. A barrier is its top over the starting state, so it leaves out the larger climb from any lower structure on the way. On a free path the rows of atoms needn't reverse in step, so its barrier depends on the cell's size. The main method is r²SCAN+rVV10. The other methods have only the saddle that is highest in the main one. Barriers have no measured values. The nearest checks against measurements follow, for r²SCAN+rVV10. The steepest slope of a uniform reversal's energy against its polarisation, on the route where it's least, against the coercive fields along c of (111) HfO2 films with Ce, Y or Zr: 7.7 times as large on 5 values (mark 50%). This missed our marks. Films switch by nuclei and moving walls."], "members": [{"member": "n = 0 (Zr32O64)", "note": "No value, for a reason that its own record gives."}, {"member": "n = 1 (Zr31MgO63)", "note": "Its rows are in step at its top. Its own record lists a doubt. In PET-MAD the free path passes through a structure 67 meV per formula unit below both polar states. The barrier that is given counts from the start, and the climb out of that structure is larger. The structure found as the free path's top lies no higher than an end of its path in HSE06 (9.3 meV per formula unit), so it's no top there, and isn't given as a barrier.", "r²SCAN+rVV10": 17.5, "r²SCAN": 13.1, "PBEsol": 16.3, "LDA": 23.5}, {"member": "n = 2 (Zr30Mg2O62)", "note": "The polar phase isn't kept in LDA. Its own record lists a doubt. In r²SCAN and PBEsol no saddle was found near the free path's top, so it has no value there.", "r²SCAN+rVV10": 10.9, "HSE06": 11.3}]}, {"quantity": "the polarisation that reverses by the tetragonal structure, in μC/cm²", "methods_and_checks": ["DFT, from structures that the learned potential PET-MAD proposed. Each semilocal functional has its own relaxations, and any other method is a single point on those of r²SCAN+rVV10. A film is a bulk cell, strained from its own composition's stress-free polar phase. The nearest checks against measurements follow, for r²SCAN+rVV10. The polarisation by the tetragonal route, against spontaneous ones inferred from Y-doped HfO2 films: 12% off on 3 values (mark 20%). This met our marks. That polarisation, against √3 times the remanent one of (111) HfO2 films with Ce, Y or Zr: 2.1 times as large on 5 values (mark 20%); the changes are 46% off; 2 of 2 go the right way. This missed our marks. A remanent value counts only the part of a film that is polar and switches."], "members": [{"member": "n = 0 (Zr32O64)", "r²SCAN+rVV10": 45.5, "r²SCAN": 42.7, "PBEsol": 46.5, "LDA": 50.2}, {"member": "n = 1 (Zr31MgO63)", "r²SCAN+rVV10": 41.7, "r²SCAN": 38.8, "PBEsol": 42.7, "LDA": 46.2}, {"member": "n = 2 (Zr30Mg2O62)", "note": "The polar phase isn't kept in LDA.", "r²SCAN+rVV10": 37.9, "r²SCAN": 34.9, "PBEsol": 39.1}], "agreement": {"margin": 0.3, "all methods": {"on_each_member's_sign": {"agree": 3, "disagree": 0}, "on_each_pair's_order": {"agree": 3, "disagree": 0}}, "r²SCAN against r²SCAN+rVV10": {"on_each_member's_sign": {"agree": 3, "disagree": 0}, "on_each_pair's_order": {"agree": 3, "disagree": 0}, "mean_difference": -2.9, "mean_absolute_difference_as_percent_of_the_mean_size": 7.0, "mean_absolute_difference_in_changes_between_members_as_percent_of_their_mean_size": 2.6}, "PBEsol against r²SCAN+rVV10": {"on_each_member's_sign": {"agree": 3, "disagree": 0}, "on_each_pair's_order": {"agree": 3, "disagree": 0}, "mean_difference": 1.07, "mean_absolute_difference_as_percent_of_the_mean_size": 2.6, "mean_absolute_difference_in_changes_between_members_as_percent_of_their_mean_size": 2.6}, "LDA against r²SCAN+rVV10": {"on_each_member's_sign": {"agree": 2, "disagree": 0}, "on_each_pair's_order": {"agree": 1, "disagree": 0}, "mean_difference": 4.6, "mean_absolute_difference_as_percent_of_the_mean_size": 10.6, "mean_absolute_difference_in_changes_between_members_as_percent_of_their_mean_size": 5.3}}}, {"quantity": "the polarisation that reverses across the cation planes, in μC/cm²", "methods_and_checks": ["DFT, from structures that the learned potential PET-MAD proposed. Each semilocal functional has its own relaxations, and any other method is a single point on those of r²SCAN+rVV10. A film is a bulk cell, strained from its own composition's stress-free polar phase. The nearest checks against measurements follow, for r²SCAN+rVV10. The polarisation by the tetragonal route, against spontaneous ones inferred from Y-doped HfO2 films: 12% off on 3 values (mark 20%). This met our marks. That polarisation, against √3 times the remanent one of (111) HfO2 films with Ce, Y or Zr: 2.1 times as large on 5 values (mark 20%); the changes are 46% off; 2 of 2 go the right way. This missed our marks. A remanent value counts only the part of a film that is polar and switches."], "members": [{"member": "n = 0 (Zr32O64)", "r²SCAN+rVV10": 70.0, "r²SCAN": 72.2, "PBEsol": 69.5, "LDA": 67.5}, {"member": "n = 1 (Zr31MgO63)", "r²SCAN+rVV10": 69.0, "r²SCAN": 71.3, "PBEsol": 68.6, "LDA": 66.8}, {"member": "n = 2 (Zr30Mg2O62)", "note": "The polar phase isn't kept in LDA. Its own record lists a doubt. On the route across the cation planes, in r²SCAN+rVV10, r²SCAN and PBEsol, an atom ends on another site than its own, as when it fills a vacancy. That hop is part of the route's energies and of the charge that it moves.", "r²SCAN+rVV10": 73.3, "r²SCAN": 75.9, "PBEsol": 72.6}], "agreement": {"margin": 0.3, "all methods": {"on_each_member's_sign": {"agree": 3, "disagree": 0}, "on_each_pair's_order": {"agree": 3, "disagree": 0}}, "r²SCAN against r²SCAN+rVV10": {"on_each_member's_sign": {"agree": 3, "disagree": 0}, "on_each_pair's_order": {"agree": 3, "disagree": 0}, "mean_difference": 2.37, "mean_absolute_difference_as_percent_of_the_mean_size": 3.3, "mean_absolute_difference_in_changes_between_members_as_percent_of_their_mean_size": 9.3}, "PBEsol against r²SCAN+rVV10": {"on_each_member's_sign": {"agree": 3, "disagree": 0}, "on_each_pair's_order": {"agree": 3, "disagree": 0}, "mean_difference": -0.533, "mean_absolute_difference_as_percent_of_the_mean_size": 0.8, "mean_absolute_difference_in_changes_between_members_as_percent_of_their_mean_size": 7.0}, "LDA against r²SCAN+rVV10": {"on_each_member's_sign": {"agree": 2, "disagree": 0}, "on_each_pair's_order": {"agree": 1, "disagree": 0}, "mean_difference": -2.35, "mean_absolute_difference_as_percent_of_the_mean_size": 3.4, "mean_absolute_difference_in_changes_between_members_as_percent_of_their_mean_size": 30.0}}}]}